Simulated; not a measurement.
{"formula": "Ag2CO3", "space_group": "P2_1/m", "property": "point defect", "of": {"defect": "interstitial Li"}, "method": {"name": "HSE06 supercell at one k-point, with the atoms held where r²SCAN left them after a search in PBEsol, and corrected for its size", "program": "VASP 6.6.1, with our DFT code for the band gap and the permittivities, and pydefect 0.10.1 for the correction"}, "notes": ["Charges from +1 to −1 were calculated, in a supercell of 72 atoms whose images lie 9.8 Å apart. There, at one mean-value k-point, away from Γ, VASP relaxed seven defect structures with PBEsol, and then, with r²SCAN, the best at each charge that the defect held. A relaxation stops, often at its first step in the second functional, once it is predicted to gain under 4 meV more in the first or 8 meV in the second, and that gain is counted. One that runs out of steps may have up to 50 meV left. The size correction (after Kumagai and Oba) uses a static permittivity taken as 8.9 to 16.7 by axis. In our DFT code's perturbation theory with r²SCAN a polar vibration is too near zero in frequency to fix the permittivity, and that vibration is taken as real and very soft.", "Only its likeliest places were calculated, so a lower one may have been missed. Only the nearest neighbours are listed, so longer bonds may be left out.", "The remaining notes are on the crystal's structure and ground state.", "r²SCAN puts Cu's and Ag's filled d levels too high, so such a compound's gap is typically 0.8 to 1.5 eV too narrow, and can close."], "caution": "Some of these results are doubtful; see the notes after them.", "values": {"host_band_gap_eV": 1.88, "stable_charges": [1], "further_charges_may_be_stable": true, "transition_levels": []}, "structure": {"cell": {"a": 3.182, "b": 9.643, "c": 4.901, "beta": 93.57}, "sites": [["Ag", "4f", 0.2359, 0.0716, 0.2007], ["C", "2e", 0.7958, 0.25, 0.715], ["O", "2e", 0.9721, 0.25, 0.9607], ["O", "4f", 0.2915, 0.6348, 0.4066]], "relaxed_in": "r²SCAN", "starting_structure": "a measured one from the Crystallography Open Database"}, "ground_state": {"method": "r²SCAN", "program": "our DFT code", "energy_above_hull_meV_per_atom": 0, "magnetic_order": "none"}, "notes_on_the_results": {"notes": ["VASP then ran HSE06 on two of the defect's structures and on the perfect cell, with the atoms held. Those are the states that were stable in r²SCAN or might become so, and the hybrid hasn't tested any other charge. The valence-band top is the perfect cell's highest level, moved by r²SCAN's step from its k-point to the true top, and the gap of 1.9 eV is HSE06's by our DFT code.", "The study in r²SCAN has these doubts. A charge more negative than 0 would be unusual for this defect, and isn't counted. Whether a charge more negative than +1 is stable isn't known, since that turns on an energy that this method can't give. The hybrid ran only on its structures, so a level beside a charge of −1 isn't settled here either.", "As the Fermi level rises through the gap, the defect's charge seems to go from +1 to −1. (+1/−1) isn't settled: at a charge of 0, the search for a trapped electron found only one that has at most a quarter of its orbital on any one atom, and whose depth this method can't give. Whatever that state's energy, the charges +1 and −1 cross 1.73 eV above the valence-band top and 0.15 eV below the conduction-band bottom, so the donor level is at least that deep. The charge of −1 may not be stable at all, since the state at a charge of 0 may lie lower.", "Counting from the valence-band top, the study from r²SCAN's energies, in the same gap, has (+1/−1) unsettled at 1.66 eV. Not all of that study's levels are settled.", "At a charge of +1, it has 3 O at 1.84 to 1.87 Å. At a charge of −1, it has 3 O at 1.88 to 1.91 Å and 1 C at 2.21 Å, and one Ag atom has moved 0.8 Å off its site.", "At a charge of −1 the defect has more electrons than its kind usually holds. The extra electrons may be trapped on the host's atoms beside it, and no run shows whether they would be lower if trapped far away."], "on_the_method": {"known_error": "This sort of defect wasn't checked systematically, but donors' levels deeper than 0.1 eV were 0.3 eV from measured ones on average, and anion vacancies' 0.5 eV."}}, "run_times": {"this_property": ["Our DFT code, r²SCAN single point (12 atoms, 56 k-points): 8 s on 4 vCPUs (Intel Xeon 6975P-C).", "Our DFT code, HSE06 single point with band energies (12 atoms, 108 k-points, bands at 5 k-points): 65 s on 16 vCPUs (AMD EPYC).", "Our DFT code, r²SCAN single point with band energies (12 atoms, 135 k-points, bands at 4 k-points): 7 s on 4 vCPUs (Intel Xeon).", "Our DFT code, r²SCAN DFPT Γ-point phonons, permittivity and Born charges with their ground state (12 atoms, 96 k-points, further k-points of its own for the field's response): 5.8 min on 4 vCPUs (Intel Xeon Platinum 8375C).", "Our DFT code, r²SCAN DFPT Γ-point phonons with their ground state (12 atoms, 432 k-points): 5 s on one H100 GPU.", "pydefect, finite-size charge corrections, 12 runs: 2 to 3 s each on 4 vCPUs (AMD EPYC), summing to 29 s.", "Its runs, timed or not, include those on the perfect crystal, and the semilocal search for the defect's structures."]}}